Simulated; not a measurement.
{"formula": "Mg5Pt6Sn", "space_group": "Cmmm", "property": "relaxed structure and formation energy", "method": {"name": "r²SCAN", "program": "our DFT code", "known_error": "On alloys and other crystals with few anions or none in our tests, it missed measured formation enthalpies by 0.05 eV per atom and volumes by 1.5% on average. Its competing phases and elements may have used any of our builds. Put on one zero, their energies agreed within 0.13 meV per atom in nine of ten, but about one magnetic run in fifty ended in another state."}, "notes": ["A learned potential took the relaxation's first steps, and DFT finished it. No distortion of lower symmetry was looked for, except any that an order of spins or orbitals brings, so the crystal may be unstable against one.", "The values with spin–orbit coupling rest on a further run, with no atom moved. All the others leave it out. In our tests on six compounds, our DFT code and VASP differed by 0.01 eV per atom on average in the coupling's effect on the formation energy.", "The hull is built from a list of measured and predicted phases of these elements, in the same method. Most of those were relaxed by a learned potential and then loosely by DFT, which in a few left the potential's cell as it was.", "In our tests the cohesive energies of 22 transition metals missed by 0.4 eV per atom on average, and a compound carries its elements' errors in proportion.", "The states at the Fermi level are averaged over about 0.1 eV.", "A label such as Mg1 counts that element's sites, in the structure's order.", "The formation energy is relative to hcp Mg, fcc Pt and grey Sn.", "Our list of phases has no other structure of this formula, so none was compared.", "r²SCAN puts grey tin, the reference for Sn, about 0.1 eV per atom too far below white tin, the metal (against the real difference in Mehl et al., arXiv:2010.07168). So a metal's formation energy can be about 0.1 eV too high for each Sn atom, as our fit to measured intermetallics also finds, with a wide scatter. That changes its energy above the hull only where elemental Sn is a competing phase."], "structure": {"cell": {"a": 4.186, "b": 12.546, "c": 7.25}, "sites": [["Mg", "2a", 0, 0, 0], ["Mg", "4i", 0, 0.3332, 0], ["Mg", "4j", 0, 0.3303, 0.5], ["Pt", "4l", 0, 0.5, 0.2483], ["Pt", "8n", 0, 0.1675, 0.2491], ["Sn", "2d", 0, 0, 0.5]], "relaxed_in": "r²SCAN", "before_relaxation": {"source": "a calculated one from the Alexandria database", "space_group": "Cmmm", "cell": {"a": 4.213, "b": 12.657, "c": 7.329}, "sites": [["Mg", "2a", 0, 0, 0], ["Mg", "4i", 0, 0.3337, 0], ["Mg", "4j", 0, 0.3302, 0.5], ["Pt", "4l", 0, 0.5, 0.2486], ["Pt", "8n", 0, 0.1677, 0.2484], ["Sn", "2d", 0, 0, 0.5]]}}, "values": {"formation_energy_eV_per_atom": -0.838, "energy_above_hull_meV_per_atom": 23, "cohesive_energy_eV_per_atom": 4.66, "band_gap_eV": 0.0, "states_at_fermi_level_per_eV_per_atom": 0.21, "unenhanced_sommerfeld_coefficient_mJ_per_K2_per_mol_of_atoms": 0.49, "density_g_per_cm3": 12.31, "volume_Å3_per_atom": 15.86, "magnetic_order": "none", "formation_energy_with_spin_orbit_eV_per_atom": -0.8, "band_gap_with_spin_orbit_eV": 0.0, "states_at_fermi_level_with_spin_orbit_per_eV_per_atom": 0.21, "dimensions_of_bonding": 3, "is_polar": false, "nearest_neighbours_Å": {"Mg–Pt": 2.73, "Pt–Sn": 2.78}, "neighbours": {"Mg1": "8 Pt (4 at 2.76 and 4 at 2.77 Å) and 4 Mg at 2.96 Å [cuboctahedron]", "Mg2": "8 Pt (2 at 2.75 and 6 at 2.76 Å) and 4 Mg at 2.96 Å [cuboctahedron]", "Mg3": "8 Pt (2 at 2.73, 4 at 2.77 and 2 at 2.80 Å), 2 Mg at 2.91 Å and 2 Sn at 2.99 Å [cuboctahedron]", "Pt1": "6 Mg (4 at 2.76 and 2 at 2.80 Å), 2 Sn at 2.78 Å and 4 Pt at 2.97 Å [cuboctahedron]", "Pt2": "7 Mg at 2.73 to 2.77 Å, 1 Sn at 2.78 Å and 4 Pt (2 at 2.94 and 2 at 2.97 Å) [cuboctahedron]", "Sn": "8 Pt at 2.78 Å and 4 Mg at 2.99 Å [cuboctahedron]"}, "lowest_mixture_of_other_formulas": [{"formula": "MgPt", "space_group": "P4/mmm", "share_of_atoms": 0.833, "formation_energy_eV_per_atom": -0.912, "structure_is_by_analogy": true}, {"formula": "PtSn", "space_group": "P6_3/mmc", "share_of_atoms": 0.167, "formation_energy_eV_per_atom": -0.607, "structure_is_from": "the Materials Project"}], "energy_above_that_mixture_meV_per_atom": 23}, "notes_on_the_results": {"notes": ["The relaxed crystal is itself among the listed phases, one from Alexandria.", "No lower state came from starting with parallel spins."]}, "run_times": {"relaxation_and_ground_state": ["The learned potential PET-MAD, first guess at the structure, which DFT may not use (12 atoms): 15 s on 4 vCPUs (AMD EPYC).", "Our DFT code, r²SCAN single point, 4 runs (12 atoms): from 12 s (162 k-points, light settings) to 25 s (162 k-points, spin-polarised, light settings) on 4 vCPUs (AMD EPYC), summing to 75 s.", "Our DFT code, r²SCAN single point (12 atoms, 480 k-points): 11 s on 16 vCPUs (AMD EPYC).", "Our DFT code, r²SCAN relaxation, 2 runs (12 atoms): 14 s (192 k-points, 7 steps) and 15 s (480 k-points, 4 steps) on 16 vCPUs (AMD EPYC).", "Our DFT code, r²SCAN single point with band energies (12 atoms, 240 k-points, bands at 208 k-points): 17 s on 16 vCPUs (AMD EPYC).", "Our DFT code, r²SCAN single point with density of states (12 atoms, 96 k-points, 768-point k-mesh for the density of states): 12 s on 16 vCPUs (AMD EPYC).", "Our DFT code, r²SCAN+SOC single point with density of states (12 atoms, 96 k-points, 768-point k-mesh for the density of states): 32 s on 16 vCPUs (AMD EPYC).", "Together these used 33 vCPU-minutes."]}}